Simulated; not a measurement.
{"material": "amorphous Tm₂O₃ on monolayer MoSe₂", "family": "amorphous insulators on monolayer channels", "design": {"channel": "MoSe2", "host": "Tm", "guest": null, "share": 0.4, "nitrogen": 0}, "what": "one periodic stack of amorphous Tm₂O₃ and monolayer MoSe₂, with two interfaces", "formula": "Mo12Tm46H8O73Se24", "method": "A stack is periodic, with one perfect trigonal prismatic sheet of 12 formula units between the two faces of a film of the insulator. The film was melted and quenched alone by the learned potential PET-MAD, with every mass set to 25 u, and four hydrogens on each face, which extra anions balance (two H₂O in an oxide). Restraints kept it within 21 Å, the anions apart, and each hydrogen on an anion near its face. That potential, with D3's dispersion, laid the sheet on the film and set the stack's height. Then r²SCAN+rVV10 relaxed its atoms for up to about eight steps at Γ, and r²SCAN at one other k-point lined up the sheet and the film's middle by the potentials at their atoms. The insulator's edges are medians over 6 cells of the glass alone, which PET-MAD quenched and r²SCAN relaxed. They are from PBE0 with 1/ε∞ of exact exchange, in one snapshot of PET-MAD's zero-point and 300 K vibrations. The sheet is cut from the 2H crystal, as r²SCAN+rVV10 relaxes that. Its edges are the free sheet's in HSE06, each moved as spin–orbit coupling moves r²SCAN's. The code is our DFT code, but for the crystal, the spin–orbit shifts and the glass's ε∞, which are VASP's.", "check_against_measurements": {"summary": "This method failed its check, against 20 barriers for holes by photoemission on MoS₂ and WS₂ of one or more layers. A change of insulator was 1.31 eV off (root mean square), where 0.5 was allowed and predicting no change gives 1.28. The values were 1.0 eV off, and the worst, one each of TiO₂ and ZnO, 2.5 eV. Three changes of channel on silica were 0.95 eV off, against 0.57. Six conduction edges by internal photoemission were from 0.4 eV too low to 1.4 eV too high. These figures are from before hydrogen was tethered to the anions in the melt. The channel's gap, which the barrier for electrons subtracts, is unchecked, as are the density, the permittivity and the bonds.", "properties": {}}, "known_limit": "Where our DFT code holds a lanthanide's 4f shell in the core, it uses pslibrary's PAW files with an added f projector. That projector was set by agreement with VASP, so a repeat in VASP isn't wholly independent.", "caveats": ["The barriers rest on the dipoles of the film's faces, which the potential and the assumed amount of hydrogen set, and the standard errors leave that out. The potential feels no long-range field, and nothing keeps a film unpolarised. So a stack's barriers are for the film's middle, between faces whose own can differ by 2 eV. An insulator that is grown on a sheet may meet it quite differently, and its screening of the sheet's gap isn't included.", "A stack has a gap if r²SCAN gives it over 0.3 eV at its one k-point. The others are averaged in, and the mean is unsound if they are the majority.", "The learned potential treated Tm as Lu. DFT has Tm with its 4f shell in the core, so the edges leave out any 4f levels.", "By our own rule, a cell is partly crystallised if its cations' strongest Bragg peak is over half a perfect crystal's. Glassy ones have 0.15 to 0.4 of it, and some lie between.", "The hybrid's gaps of these glasses can miss those of real films by about 2 eV either way. Silica's is 9.9 eV against a measured 8.9 (Afanas'ev and Stesmans, 2000).", "The quick quench leaves defects in some films, such as molecules of water, or silicon with under four anions."], "this_stack": {"electron_barrier_ev": 2.684, "hole_barrier_ev": 1.174, "r2scan_gap_at_one_k_point_ev": 1.689}, "mean_of_all_stacks": {"electron_barrier_ev": 2.892, "hole_barrier_ev": 0.966, "percent_with_a_gap": 100.0}, "partly_crystallised": false, "strongest_bragg_peak_of_the_cations": 0.403, "closest_pair_across_without_hydrogen": {"atoms": "Se–O", "angstrom": 2.82}, "hydrogens_on_no_anion": 0, "oxygens_with_two_or_more_hydrogens": 0, "quench_ps": 15.3, "structure_from_learned_potential": {"lattice_angstrom": [[11.46, 0.0, 0.0], [-5.73, 9.924, 0.0], [0.0, 0.0, 22.793]], "sites_fractional": [["Mo", 0.1936, 0.6915, 0.0599], ["Se", 0.8594, 0.3575, 0.9888], ["Se", 0.86, 0.3585, 0.1326], ["Mo", 0.3603, 0.0255, 0.0602], ["Se", 0.0269, 0.6924, 0.9883], ["Se", 0.0269, 0.6911, 0.1332], ["Mo", 0.1923, 0.1917, 0.0603], ["Se", 0.8638, 0.8643, 0.9883], ["Se", 0.8569, 0.8571, 0.1321], ["Mo", 0.3588, 0.5238, 0.0578], ["Se", 0.0269, 0.1921, 0.9873], ["Se", 0.0263, 0.192, 0.1334], ["Mo", 0.5271, 0.8616, 0.0573], ["Se", 0.192, 0.5246, 0.9861], ["Se", 0.1946, 0.5248, 0.132], ["Mo", 0.5268, 0.3575, 0.0593], ["Se", 0.1931, 0.0253, 0.9882], ["Se", 0.1941, 0.0259, 0.1332], ["Mo", 0.6961, 0.691, 0.057], ["Se", 0.3588, 0.356, 0.9861], ["Se", 0.3606, 0.3604, 0.1311], ["Mo", 0.8598, 0.0275, 0.0605], ["Se", 0.5268, 0.6918, 0.9855], ["Se", 0.5303, 0.6945, 0.1257], ["Mo", 0.6922, 0.1908, 0.0603], ["Se", 0.3579, 0.8586, 0.9862], ["Se", 0.3611, 0.8581, 0.1316], ["Mo", 0.8607, 0.525, 0.0597], ["Se", 0.5266, 0.1908, 0.9871], ["Se", 0.5264, 0.1926, 0.133], ["Mo", 0.0277, 0.8591, 0.0609], ["Se", 0.693, 0.5215, 0.9858], ["Se", 0.6947, 0.5255, 0.1305], ["Mo", 0.0273, 0.3578, 0.0601], ["Se", 0.6949, 0.0275, 0.9857], ["Se", 0.6908, 0.0231, 0.1324], ["Tm", 0.6243, 0.03, 0.4507], ["Tm", 0.4915, 0.1788, 0.3067], ["O", 0.46, 0.463, 0.6186], ["O", 0.9662, 0.4115, 0.5665], ["O", 0.8094, 0.4218, 0.4687], ["Tm", 0.4714, 0.2121, 0.4531], ["O", 0.7129, 0.7554, 0.4286], ["O", 0.3388, 0.1792, 0.5752], ["Tm", 0.7049, 0.549, 0.4548], ["Tm", 0.1576, 0.0236, 0.4345], ["Tm", 0.3641, 0.0014, 0.5693], ["O", 0.0666, 0.6193, 0.4037], ["Tm", 0.2865, 0.2915, 0.3628], ["Tm", 0.7335, 0.0999, 0.3132], ["O", 0.3238, 0.619, 0.6194], ["O", 0.0964, 0.441, 0.6776], ["Tm", 0.6652, 0.67, 0.8357], ["O", 0.6375, 0.7803, 0.5707], ["O", 0.4328, 0.5569, 0.4835], ["Tm", 0.6231, 0.9225, 0.7898], ["O", 0.3112, 0.9775, 0.4724], ["O", 0.0456, 0.0015, 0.6821], ["Tm", 0.42, 0.7964, 0.6785], ["Tm", 0.3619, 0.3719, 0.5338], ["O", 0.7774, 0.0434, 0.5052], ["Tm", 0.8465, 0.8955, 0.3593], ["O", 0.2187, 0.7572, 0.685], ["O", 0.298, 0.247, 0.4572], ["O", 0.7833, 0.7185, 0.6735], ["O", 0.3347, 0.2793, 0.7117], ["Tm", 0.4209, 0.7027, 0.5393], ["O", 0.0662, 0.5959, 0.281], ["Tm", 0.832, 0.9209, 0.6914], ["O", 0.6491, 0.9489, 0.6911], ["Tm", 0.1171, 0.5927, 0.6168], ["O", 0.6851, 0.4232, 0.631], ["Tm", 0.9692, 0.1643, 0.4461], ["O", 0.4633, 0.8852, 0.5875], ["O", 0.9571, 0.1789, 0.7197], ["O", 0.1971, 0.3774, 0.3047], ["O", 0.6395, 0.1146, 0.7889], ["O", 0.1693, 0.2885, 0.5959], ["Tm", 0.4028, 0.8189, 0.2974], ["O", 0.466, 0.0804, 0.663], ["O", 0.6728, 0.3525, 0.2883], ["O", 0.0192, 0.0273, 0.4997], ["O", 0.4295, 0.6354, 0.7287], ["O", 0.7624, 0.1992, 0.6152], ["Tm", 0.7366, 0.3386, 0.556], ["O", 0.7933, 0.7429, 0.2954], ["Tm", 0.461, 0.361, 0.7922], ["O", 0.475, 0.2128, 0.8375], ["O", 0.8903, 0.3026, 0.3329], ["O", 0.2021, 0.9689, 0.7596], ["Tm", 0.0993, 0.4654, 0.3457], ["O", 0.8117, 0.5717, 0.3702], ["Tm", 0.0239, 0.3825, 0.7687], ["Tm", 0.0037, 0.7115, 0.3396], ["Tm", 0.2672, 0.7808, 0.4336], ["O", 0.1573, 0.9132, 0.5914], ["O", 0.0881, 0.0894, 0.835], ["Tm", 0.6986, 0.3162, 0.8181], ["Tm", 0.6515, 0.7778, 0.2452], ["O", 0.0733, 0.3747, 0.4353], ["O", 0.5787, 0.1427, 0.5167], ["O", 0.2161, 0.3759, 0.7736], ["Tm", 0.4172, 0.0677, 0.7659], ["O", 0.7934, 0.8664, 0.7857], ["O", 0.5756, 0.5708, 0.2321], ["Tm", 0.3712, 0.4943, 0.2536], ["O", 0.5984, 0.841, 0.3274], ["Tm", 0.681, 0.185, 0.6988], ["O", 0.834, 0.3748, 0.7391], ["Tm", 0.4954, 0.6742, 0.401], ["O", 0.466, 0.5016, 0.85], ["O", 0.5677, 0.3924, 0.5162], ["O", 0.8283, 0.9997, 0.2677], ["O", 0.5307, 0.0284, 0.2757], ["O", 0.8877, 0.3299, 0.8484], ["O", 0.8017, 0.6744, 0.5284], ["O", 0.248, 0.864, 0.3435], ["O", 0.4726, 0.8275, 0.4566], ["O", 0.3777, 0.2832, 0.2717], ["O", 0.4242, 0.695, 0.2389], ["O", 0.3144, 0.6665, 0.3664], ["Tm", 0.8147, 0.5478, 0.7103], ["O", 0.6795, 0.5032, 0.7931], ["Tm", 0.3022, 0.4579, 0.6761], ["Tm", 0.4717, 0.2807, 0.6491], ["O", 1.0, 0.8582, 0.3917], ["O", 0.1424, 0.8295, 0.8648], ["Tm", 0.109, 0.0731, 0.5889], ["O", 0.4602, 0.5129, 0.3416], ["O", 0.8541, 0.7313, 0.8781], ["O", 0.5683, 0.3731, 0.3918], ["O", 0.5406, 0.7613, 0.8463], ["O", 0.0729, 0.1245, 0.3809], ["O", 0.7925, 0.0483, 0.3932], ["Tm", 0.1343, 0.1637, 0.7464], ["O", 0.4101, 0.8715, 0.7708], ["Tm", 0.9766, 0.2595, 0.6269], ["Tm", 0.3535, 0.5859, 0.815], ["Tm", 0.7672, 0.3675, 0.3732], ["O", 0.6071, 0.154, 0.3843], ["O", 0.5675, 0.2772, 0.7332], ["Tm", 0.6694, 0.6055, 0.6012], ["Tm", 0.6809, 0.9937, 0.59], ["O", 0.329, 0.1203, 0.3687], ["O", 0.161, 0.5733, 0.8095], ["Tm", 0.025, 0.499, 0.482], ["Tm", 0.6457, 0.5197, 0.3082], ["Tm", 0.0021, 0.8737, 0.8174], ["O", 0.2073, 0.6651, 0.5174], ["Tm", 0.1877, 0.7564, 0.7832], ["O", 0.983, 0.7157, 0.7597], ["O", 0.887, 0.0288, 0.6063], ["Tm", 0.809, 0.8594, 0.5107], ["O", 0.9621, 0.6263, 0.6424], ["Tm", 0.0766, 0.8284, 0.6744], ["H", 0.909, 0.0485, 0.2447], ["H", 0.2728, 0.9597, 0.3488], ["H", 0.3162, 0.2269, 0.2416], ["H", 0.0306, 0.5582, 0.2431], ["H", 0.2064, 0.895, 0.8915], ["H", 0.0668, 0.1325, 0.8659], ["H", 0.9213, 0.341, 0.8878], ["H", 0.8879, 0.6822, 0.8995]]}, "structure_after_r2scan": {"lattice_angstrom": [[11.46, 0.0, 0.0], [-5.73, 9.924, 0.0], [0.0, 0.0, 22.793]], "sites_fractional": [["Mo", 0.2094, 0.7025, 0.0585], ["Se", 0.8746, 0.3692, 0.988], ["Se", 0.8758, 0.3694, 0.1332], ["Mo", 0.3754, 0.036, 0.0587], ["Se", 0.0408, 0.7018, 0.9872], ["Se", 0.043, 0.7027, 0.1322], ["Mo", 0.2077, 0.202, 0.0592], ["Se", 0.8788, 0.8753, 0.9869], ["Se", 0.8736, 0.8681, 0.132], ["Mo", 0.3755, 0.5357, 0.0573], ["Se", 0.0415, 0.2027, 0.9864], ["Se", 0.0419, 0.2031, 0.1329], ["Mo", 0.5421, 0.8712, 0.0561], ["Se", 0.2081, 0.5353, 0.9849], ["Se", 0.2101, 0.536, 0.1315], ["Mo", 0.5421, 0.3688, 0.0595], ["Se", 0.2084, 0.0363, 0.9861], ["Se", 0.2097, 0.0363, 0.1325], ["Mo", 0.7116, 0.7022, 0.0567], ["Se", 0.3748, 0.3669, 0.9854], ["Se", 0.3748, 0.3702, 0.1308], ["Mo", 0.8746, 0.0376, 0.06], ["Se", 0.5436, 0.7021, 0.9837], ["Se", 0.5459, 0.706, 0.126], ["Mo", 0.7077, 0.2023, 0.0602], ["Se", 0.3737, 0.8696, 0.9843], ["Se", 0.3764, 0.869, 0.131], ["Mo", 0.8751, 0.5355, 0.0597], ["Se", 0.543, 0.2029, 0.9862], ["Se", 0.5407, 0.2021, 0.1329], ["Mo", 0.0427, 0.8701, 0.0596], ["Se", 0.7074, 0.5315, 0.9855], ["Se", 0.7095, 0.5366, 0.1318], ["Mo", 0.0426, 0.3694, 0.0594], ["Se", 0.7107, 0.0394, 0.9851], ["Se", 0.705, 0.0336, 0.1321], ["Tm", 0.621, 0.0247, 0.4485], ["Tm", 0.4849, 0.1741, 0.3066], ["O", 0.4573, 0.4603, 0.6199], ["O", 0.9631, 0.4058, 0.566], ["O", 0.8054, 0.4197, 0.4684], ["Tm", 0.4701, 0.2082, 0.4541], ["O", 0.7126, 0.7581, 0.4279], ["O", 0.3358, 0.1735, 0.5754], ["Tm", 0.6976, 0.5458, 0.4544], ["Tm", 0.1545, 0.0182, 0.4356], ["Tm", 0.3537, 0.9924, 0.5703], ["O", 0.063, 0.6151, 0.4028], ["Tm", 0.2857, 0.2893, 0.364], ["Tm", 0.7276, 0.1003, 0.3108], ["O", 0.322, 0.6188, 0.622], ["O", 0.0947, 0.4363, 0.6788], ["Tm", 0.6594, 0.6669, 0.8386], ["O", 0.6362, 0.7802, 0.5719], ["O", 0.4405, 0.5558, 0.4834], ["Tm", 0.6096, 0.9133, 0.7909], ["O", 0.3116, 0.9751, 0.4727], ["O", 0.0402, 0.9979, 0.6809], ["Tm", 0.4125, 0.7986, 0.6793], ["Tm", 0.3597, 0.3679, 0.5347], ["O", 0.7748, 0.0393, 0.503], ["Tm", 0.8466, 0.8974, 0.3589], ["O", 0.2079, 0.7577, 0.6848], ["O", 0.2939, 0.2422, 0.4583], ["O", 0.795, 0.7234, 0.6715], ["O", 0.3322, 0.2746, 0.7126], ["Tm", 0.4201, 0.6979, 0.5408], ["O", 0.1045, 0.6233, 0.2795], ["Tm", 0.8267, 0.923, 0.6909], ["O", 0.6427, 0.9505, 0.6916], ["Tm", 0.1141, 0.5878, 0.6171], ["O", 0.6796, 0.4209, 0.6322], ["Tm", 0.9671, 0.1626, 0.4457], ["O", 0.4575, 0.8803, 0.5879], ["O", 0.9529, 0.172, 0.7203], ["O", 0.1962, 0.3743, 0.3047], ["O", 0.6302, 0.1074, 0.7917], ["O", 0.1683, 0.2873, 0.5953], ["Tm", 0.3877, 0.8084, 0.2957], ["O", 0.457, 0.0719, 0.6658], ["O", 0.6688, 0.3463, 0.2873], ["O", 0.0164, 0.0264, 0.4997], ["O", 0.4275, 0.6397, 0.7325], ["O", 0.7595, 0.1993, 0.6169], ["Tm", 0.7341, 0.3374, 0.5569], ["O", 0.7906, 0.7427, 0.295], ["Tm", 0.4559, 0.359, 0.7943], ["O", 0.4706, 0.21, 0.8398], ["O", 0.8901, 0.3066, 0.3294], ["O", 0.1917, 0.9819, 0.7673], ["Tm", 0.1006, 0.466, 0.3447], ["O", 0.8088, 0.569, 0.3692], ["Tm", 0.019, 0.372, 0.7691], ["Tm", 0.0038, 0.7116, 0.3397], ["Tm", 0.2654, 0.7768, 0.4348], ["O", 0.1455, 0.9055, 0.5893], ["O", 0.0572, 0.0826, 0.8364], ["Tm", 0.6931, 0.308, 0.8205], ["Tm", 0.6476, 0.7768, 0.2467], ["O", 0.073, 0.3736, 0.4335], ["O", 0.5811, 0.1375, 0.5174], ["O", 0.2175, 0.3736, 0.7749], ["Tm", 0.4065, 0.0646, 0.7663], ["O", 0.7833, 0.8581, 0.7862], ["O", 0.5751, 0.5685, 0.2287], ["Tm", 0.3686, 0.4881, 0.2519], ["O", 0.5909, 0.8389, 0.3271], ["Tm", 0.6749, 0.1757, 0.7008], ["O", 0.8293, 0.3673, 0.7423], ["Tm", 0.4953, 0.6739, 0.4001], ["O", 0.4606, 0.4988, 0.8537], ["O", 0.5649, 0.3863, 0.5164], ["O", 0.8228, 0.9979, 0.2655], ["O", 0.5206, 0.021, 0.2742], ["O", 0.882, 0.311, 0.8502], ["O", 0.7962, 0.6702, 0.5279], ["O", 0.2439, 0.8636, 0.3465], ["O", 0.4695, 0.8212, 0.4577], ["O", 0.3705, 0.2775, 0.27], ["O", 0.4208, 0.6909, 0.236], ["O", 0.3114, 0.6627, 0.3672], ["Tm", 0.8041, 0.5348, 0.7123], ["O", 0.6752, 0.501, 0.7965], ["Tm", 0.3019, 0.4577, 0.6786], ["Tm", 0.4681, 0.2761, 0.6502], ["O", 0.9956, 0.854, 0.392], ["O", 0.132, 0.8229, 0.866], ["Tm", 0.1048, 0.071, 0.589], ["O", 0.4608, 0.5138, 0.3387], ["O", 0.8489, 0.7276, 0.882], ["O", 0.5622, 0.3681, 0.3901], ["O", 0.5326, 0.7582, 0.8509], ["O", 0.0701, 0.1193, 0.3811], ["O", 0.7915, 0.0514, 0.3902], ["Tm", 0.1327, 0.154, 0.7475], ["O", 0.3976, 0.8672, 0.7726], ["Tm", 0.974, 0.2563, 0.6269], ["Tm", 0.3452, 0.5816, 0.818], ["Tm", 0.7653, 0.3651, 0.3735], ["O", 0.6039, 0.151, 0.3824], ["O", 0.5667, 0.2768, 0.7352], ["Tm", 0.668, 0.6047, 0.6018], ["Tm", 0.6748, 0.9964, 0.5874], ["O", 0.3235, 0.1166, 0.3692], ["O", 0.1503, 0.5661, 0.8105], ["Tm", 0.0213, 0.4951, 0.4816], ["Tm", 0.6447, 0.5164, 0.3066], ["Tm", 0.9913, 0.8707, 0.8176], ["O", 0.2047, 0.6608, 0.5181], ["Tm", 0.1752, 0.7481, 0.7828], ["O", 0.975, 0.7131, 0.7595], ["O", 0.8825, 0.0291, 0.6055], ["Tm", 0.8068, 0.8577, 0.5113], ["O", 0.9503, 0.6082, 0.6431], ["Tm", 0.0506, 0.812, 0.6703], ["H", 0.9064, 0.0486, 0.2445], ["H", 0.2721, 0.9607, 0.352], ["H", 0.2952, 0.213, 0.2468], ["H", 0.075, 0.5915, 0.2402], ["H", 0.2048, 0.9024, 0.8837], ["H", 0.0038, 0.1149, 0.8555], ["H", 0.9285, 0.3417, 0.8869], ["H", 0.8865, 0.674, 0.8958]]}, "definitions": "The barrier for holes is the channel's valence edge less the insulator's, and that for electrons is the insulator's conduction edge less the channel's. By our own rule, the glass's valence edge passes over one filled level for every 20 anions, which in oxides usually puts it 0.2 to 0.7 eV under the highest, and with nitrogen can put it further. Its conduction edge passes over up to as many empty levels that are spread over fewer than ten atoms.", "run_times": ["r²SCAN and HSE06 on the channel in our DFT code, 2 runs (3 to 12 atoms): 10 to 58 s each on 16 vCPUs (AMD EPYC).", "melt, quench and vibrations of the glass with PET-MAD, 6 runs (100 atoms): 1,040 to 2,305 s each on 4 vCPUs (AMD EPYC, Intel Xeon).", "r²SCAN relaxation of the glass in our DFT code, 6 runs (100 atoms): 101 to 878 s each on 16 vCPUs (AMD EPYC, Intel Xeon).", "levels of the glass in our DFT code, once with HSE06 and twice with dielectric-dependent PBE0, 6 runs (100 atoms): 205 to 472 s each on 16 vCPUs (AMD EPYC, Intel Xeon).", "melt and quench of the film with PET-MAD, 16 runs (127 atoms): 1,389 to 2,762 s each on 4 vCPUs (AMD EPYC).", "relaxation of the sheet on the film with PET-MAD and D3, 16 runs (163 atoms): 242 to 741 s each on 4 vCPUs (AMD EPYC, Intel Xeon).", "r²SCAN+rVV10 relaxation of the stack in our DFT code, 16 runs (163 atoms): 78 to 341 s each on 16 vCPUs (AMD EPYC, Intel Xeon)."]}